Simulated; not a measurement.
{"formula": "MgI2", "space_group": "P-3m1", "property": "relaxed structure and ground state", "method": {"name": "HSEsol", "program": "dft", "in_general": "The crystal is relaxed with density functional theory in a plane-wave PAW code, using HSEsol, a hybrid of PBEsol with a quarter of exact exchange at short range, with spin. DFT starts from a learned potential's guess (PET-MAD or PET-OMat) where that lies near the starting structure, and from the starting structure too where the guess goes far. A few collinear magnetic orders are tried wherever a moment survives, and the relaxation keeps the starting symmetry unless such an order lowers it. All this is at 0 K, for perfectly ordered crystals, without zero-point energy, spin–orbit coupling, a Hubbard U or long-range dispersion forces. Here r²SCAN relaxes each crystal first and searches its magnetic orders. HSEsol then relaxes it again on a coarser k-mesh, and its energy is corrected to the usual mesh by the change that r²SCAN shows between the two. In HSE06, where we tested it, that leaves an error of about 2 meV per atom in an insulator, and up to 20 in a metal. Where both functionals give a crystal no moments and a gap of over 0.15 eV, and r²SCAN shows that the coarser mesh displaces its structure, that is corrected in the same way.", "caveats": ["Spin–orbit coupling, which is left out, may narrow this gap. In our tests on 207 iodides, pooled over methods from PBE and r²SCAN to hybrids and G₀W₀, it took 0.2 eV off the gap in the median, and up to 0.5.", "HSEsol keeps HSE06's screening length, which HSE06's authors chose partly by its agreement with 13 solids' measured band gaps, and this crystal may have been among them."]}, "values": {"volume_Å3_per_atom": 34.86, "density_g_per_cm3": 4.42, "formation_energy_eV_per_atom": -1.216, "band_gap_eV": 4.51, "least_direct_gap_eV": 4.78, "magnetic_order": "none"}, "structure": {"cell": {"a": 4.129, "c": 7.084}, "sites": [["Mg", "1a", 0, 0, 0], ["I", "2d", "1/3", "2/3", 0.2336]], "relaxed_in": "HSEsol", "starting_structure": "a measured one from the Crystallography Open Database", "before_relaxation": {"space_group": "P-3m1", "cell": {"a": 4.154, "c": 6.862}, "sites": [["Mg", "1a", 0, 0, 0], ["I", "2d", "1/3", "2/3", 0.2424]]}}, "measured": ["Measured at 150 K: a = 4.154 Å and c = 6.862 Å (Brogan et al., Acta Crystallographica C, 2003; COD 2013551). The relaxed volume is 2.0% larger. In the measured cell, the relaxed fractional coordinates put every atom within 0.06 Å of its measured place."], "notes_on_the_results": {"notes": ["Relaxed MgI₂: space group P-3m1, 3 atoms in the primitive cell, 34.86 Å³ per atom, 4.42 g/cm³", "Neighbours: Mg has 6 I at 2.90 Å [MgI₆ octahedron]. I has 3 Mg at 2.90 Å.", "The strongest bonds, judged by their lengths, form layers, and the shortest contact between those is I–I at 4.46 Å.", "Formation energy: −1.216 eV per atom, from hcp Mg (space group P6_3/mmc) and solid I₂ (space group Cmce).", "Magnetism: no moments.", "r²SCAN had relaxed the crystal to 36.31 Å³ per atom.", "Band gap (HSEsol): 4.51 eV, indirect, from Γ to a point near k = (0, 0.48, 0.32). The least direct gap is 4.78 eV, at Γ. Spin–orbit coupling, which is left out, may narrow this gap. In our tests on 207 iodides, pooled over methods from PBE and r²SCAN to hybrids and G₀W₀, it took 0.2 eV off the gap in the median, and up to 0.5. On this structure r²SCAN's gap is 4.23 eV, and its least direct gap is 4.69 eV. Here k is in the reciprocal axes of the conventional cell."]}, "run_times": {"this_calculation": ["r²SCAN single point, 3 runs (3 atoms): from 2 s (36 k-points) to 3 s (450 k-points) on 4 vCPUs (AMD EPYC), summing to 8 s.", "r²SCAN relaxation, 2 runs (3 atoms): 4 s (144 k-points, 6 steps) and 5 s (450 k-points, 3 steps) on 4 vCPUs (AMD EPYC).", "HSEsol relaxation (3 atoms, 36 k-points, 7 steps): 55 s on 16 vCPUs (Intel Xeon).", "r²SCAN single point with band energies, 3 runs (3 atoms, 144 k-points): from 3 s (bands at 70 k-points) to 3 s (bands at 11 k-points) on 4 vCPUs (AMD EPYC), summing to 9 s.", "HSEsol single point with band energies (3 atoms, 75 k-points, bands at 3 k-points): 8 s on 16 vCPUs (Intel Xeon).", "Together these used 19 vCPU-minutes."]}}